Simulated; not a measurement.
{"formula": "CuCrF5", "space_group": "C2/c", "property": "a calculation that gave no result", "of": {"calculation": "magnetocrystalline anisotropy", "settings": {"functional": "r2SCAN", "self-consistent": false}}, "method": {"name": "magnetocrystalline anisotropy, for the crystal as relaxed in r²SCAN+U (U = 3 eV on Cu and 1 eV on Cr)", "program": "dft"}, "notes": ["The remaining notes are on the crystal's structure and ground state.", "In our tests on five chlorides and bromides, the gap in r²SCAN with a U was up to 1.5 eV too narrow. We have tested no fluoride, whose gap may be several eV too narrow.", "r²SCAN+U can choose the wrong magnetic order, or give one to a crystal that really has none."], "structure": {"cell": {"a": 8.3, "b": 6.186, "c": 7.341, "beta": 116.15}, "sites": [["Cu", "4e", 0, 0.4726, 0.25], ["Cr", "4a", 0, 0, 0], ["F", "4e", 0, 0.0947, 0.25], ["F", "8f", 0.025, 0.2988, 0.9655], ["F", "8f", 0.2523, 0.044, 0.6373]], "relaxed_in": "r²SCAN+U (U = 3 eV on Cu and 1 eV on Cr)", "starting_structure": "a calculated one from the Open Quantum Materials Database"}, "ground_state": {"method": "r²SCAN+U", "program": "dft", "energy_above_hull_meV_per_atom": 52, "magnetic_order": "antiferromagnetic"}, "notes_on_the_results": {"notes": ["The anisotropy is not settled, since the spins' response to spin–orbit coupling comes out unstable. An unstable response may be the method's fault, or the calculated collinear order may be no minimum."]}, "run_times": {"this_calculation": ["r²SCAN single point with force-theorem magnetic anisotropy, stopped by an error, 3 runs (28 atoms, 30 k-points, spin-polarised): 35 to 72 s each on 16 vCPUs (AMD EPYC), summing to 2.5 min."]}}